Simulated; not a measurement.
{"formula": "Gd2HfS5", "space_group": "Pnma", "property": "orbital make-up of the electronic states", "method": {"name": "r²SCAN, with Löwdin's projections of the states", "program": "our DFT code", "known_error": "In our tests on 61 crystals, our DFT code and VASP agreed within 0.05 eV on a centre and 1 point on a share nine times in ten, but another choice of orbitals often changes a share by 10 to 60% of itself, and typically moves a centre by 0.1 eV, or by 0.3 for an early metal's d and 0.7 for a metal's p."}, "notes": ["Our DFT code projects the states on free atoms' orbitals, made orthogonal by Löwdin's method, and our own script averages over energy, so counts and shares are approximate.", "A shell's centre is the mean energy of the middle 80% of its filled states, over all its element's atoms, and its marks are the means around their 10% and 90% points. Its count includes its share of the bonds, so a formally empty shell has one too.", "r²SCAN puts Gd's filled 4f states about 3 eV too high, and its empty ones too low.", "The shares of the highest filled and the lowest empty state are means over any states that are degenerate with them. Those within 0.3 eV can differ, since a flatter band nearby can outweigh that state.", "The rest of the states lies in shells that aren't named, such as most elements' outer s, or in no orbital, as between the atoms. Most metals' empty p shells aren't projected on, so their neighbours' counts and shares take in part of that weight.", "The d shell of Gd is wide enough to take in part of the neighbours' states, so its weight in the filled states can be too high.", "These states are calculated without spin–orbit coupling, which would split Gd 4f and Hf 5d.", "The remaining notes are on the crystal's structure and ground state.", "The gap in r²SCAN is typically 20 to 30% too narrow, by our tests.", "r²SCAN can choose the wrong magnetic order, or give one to a crystal that really has none."], "structure": {"cell": {"a": 11.547, "b": 7.815, "c": 7.293}, "sites": [["Gd", "8d", 0.1778, 0.002, 0.0261], ["Hf", "4c", 0.4939, 0.25, 0.0744], ["S", "4c", 0.2067, 0.25, 0.3147], ["S", "4c", 0.318, 0.25, 0.837], ["S", "4c", 0.4959, 0.25, 0.4457], ["S", "8d", 0.0904, 0.0356, 0.662]], "relaxed_in": "r²SCAN", "starting_structure": "a calculated one from the Materials Project"}, "values": {"filled_shells": {"Gd 5d": {"electrons_per_atom": 1.8, "centre_eV": null, "lower_mark_eV": null, "upper_mark_eV": -1.2}, "Gd 4f": {"electrons_per_atom": 7.1, "centre_eV": -4.78, "lower_mark_eV": -4.9, "upper_mark_eV": -4.6}, "Hf 5d": {"electrons_per_atom": 2.6, "centre_eV": null, "lower_mark_eV": null, "upper_mark_eV": -1.2}, "S 3p": {"electrons_per_atom": 4.7, "centre_eV": -2.57, "lower_mark_eV": -4.5, "upper_mark_eV": -0.9}}, "shares_within_0.3_eV_of_the_valence_band_top_percent": {"S 3p": 90, "Hf 5d": 3, "Gd 5d": 3, "Gd 4f": 1, "the rest": 3}, "shares_within_0.3_eV_of_the_conduction_band_bottom_percent": {"Gd 5d": 57, "Gd 4f": 15, "Hf 5d": 11, "S 3p": 8, "the rest": 9}, "shares_of_the_highest_filled_state_percent": {"S 3p": 95, "Gd 5d": 1, "Hf 5d": 1, "Gd 4f": 1, "the rest": 2}, "shares_of_the_lowest_empty_state_percent": {"Gd 5d": 66, "S 3p": 9, "Gd 4f": 8, "Hf 5d": 7, "the rest": 10}}, "ground_state": {"method": "r²SCAN", "program": "our DFT code", "energy_above_hull_meV_per_atom": 0, "magnetic_order": "antiferromagnetic"}, "notes_on_the_results": {"notes": ["Part of Gd 5d lies far down, among the s bands, which pull its lower mark down to −12.2 eV, and can pull its centre too, which comes out at −3.99 eV, so neither is given as a value.", "Part of Hf 5d lies far down, among the s bands, which pull its lower mark down to −11.5 eV, and can pull its centre too, which comes out at −3.81 eV, so neither is given as a value.", "Energies are from the valence-band top, and states are counted down to −12 eV, or −17 for Gd 5d, Hf 5d and S 3p. A shell may have gaps between its marks, so its centre is a mean and needn't be a level. Weight in a distant band can pull a mark far out, and the centre too."]}, "run_times": {"this_property": ["Our DFT code, r²SCAN single point with density of states (32 atoms, 48 k-points, 280-point k-mesh for the density of states, spin-polarised): 7.1 min on 16 vCPUs (AMD EPYC)."]}}